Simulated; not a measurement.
{"material": "amorphous B₅₇Ca₁₈Si₁₆Al₉ oxide", "nominal_atomic_percent": {"Al": 3.61, "B": 22.89, "Ca": 7.23, "O": 59.84, "Si": 6.43}, "how_its_cells_were_made": "The learned potential PET-MAD-S 1.6 cooled 6 melts of about 98 atoms (starting temperature 2700 to 3500 K) at 74 to 95 K/ps, with its pressure corrected to DFT's, to 45% of their starting temperature, and then to 300 K in a few ps. VASP, in r²SCAN+rVV10 without spin, then relaxed each glass's atoms and volume at 0 K. Springs kept the hot anions from pairing. So fast a quench leaves more disorder than a real glass has, and the composition may really crystallise or unmix.", "cell": "Number 1 of 6. One cell's values scatter about the glass's.", "atoms_in_the_cell": {"Al": 4, "B": 22, "Ca": 7, "O": 58, "Si": 6}, "structure": {"method": "A learned potential's quench, last relaxed in r²SCAN+rVV10 by our DFT code.", "cubic_cell_side_angstrom": 10.848, "positions_angstrom": {"Al": [[0.44, 9.82, 7.16], [2.17, 4.21, 0.73], [4.29, 0.75, 8.8], [0.17, 1.18, 9.28]], "B": [[10.07, 6.01, 7.67], [6.24, 2.95, 3.69], [3.68, 5.5, 2.92], [7.93, 5.72, 6.37], [3.05, 8.78, 7.08], [10.82, 2.03, 3.18], [2.28, 1.53, 0.07], [6.34, 1.53, 5.77], [7.03, 0.9, 0.18], [1.03, 7.65, 4.07], [2.6, 9.16, 2.77], [9.23, 7.73, 0.62], [4.17, 0.56, 5.82], [1.46, 5.8, 7.67], [4.7, 7.82, 2.58], [9.93, 8.42, 5.47], [5.16, 8.93, 8.45], [7.65, 5.12, 3.84], [4.56, 5.68, 5.2], [5.75, 5.44, 7.4], [3.35, 7.76, 4.85], [6.63, 2.19, 8.25]], "Ca": [[6.36, 9.18, 10.84], [4.91, 2.6, 0.56], [8.46, 9.53, 8.59], [8.92, 3.33, 2.06], [0.49, 10.56, 1.78], [1.37, 4.71, 4.36], [4.89, 0.02, 2.89]], "O": [[2.4, 2.5, 1.05], [9.93, 1.38, 2.39], [4.23, 8.34, 7.64], [2.54, 5.95, 8.47], [1.13, 0.82, 10.73], [0.65, 4.57, 10.82], [5.56, 1.99, 9.03], [5.36, 2.38, 2.89], [10.03, 6.62, 0.38], [9.26, 8.14, 1.98], [2.83, 10.21, 2.02], [4.76, 10.01, 9.26], [7.0, 4.07, 3.2], [10.51, 10.57, 8.55], [6.71, 2.53, 4.93], [0.4, 8.34, 5.15], [1.09, 1.27, 3.6], [0.79, 0.22, 5.99], [8.51, 5.8, 3.02], [0.1, 6.63, 3.5], [7.63, 3.06, 8.64], [5.97, 0.51, 0.93], [8.81, 4.33, 10.83], [8.54, 8.38, 10.56], [6.42, 8.51, 8.61], [1.29, 4.65, 6.88], [3.05, 8.82, 5.69], [3.37, 1.36, 10.13], [7.4, 2.31, 0.36], [7.46, 5.39, 5.13], [1.95, 9.15, 7.75], [9.69, 9.01, 6.66], [8.95, 7.98, 4.58], [5.61, 8.6, 2.06], [5.07, 5.01, 6.28], [6.78, 1.51, 7.05], [9.28, 5.94, 6.55], [3.98, 4.93, 4.17], [2.63, 4.95, 2.27], [3.31, 3.5, 7.96], [1.35, 8.66, 3.01], [10.69, 3.35, 3.47], [3.85, 0.74, 7.09], [5.49, 0.52, 5.31], [7.06, 5.81, 7.39], [3.53, 4.47, 10.47], [1.97, 2.6, 5.71], [3.25, 0.54, 4.79], [4.49, 6.47, 2.38], [9.77, 5.36, 8.81], [3.71, 8.49, 3.43], [7.64, 0.18, 10.1], [0.43, 6.68, 7.61], [1.02, 2.26, 8.21], [4.53, 7.02, 5.16], [2.21, 6.92, 4.5], [5.15, 5.31, 8.62], [9.77, 2.14, 9.95]], "Si": [[8.42, 2.92, 10.04], [1.72, 1.08, 5.08], [3.64, 4.8, 8.9], [1.9, 3.14, 7.25], [9.43, 7.15, 3.26], [10.12, 5.26, 10.4]]}}, "density": {"method": "The volume that VASP's r²SCAN+rVV10 gave after the learned potential's quench.", "known_error": "It was 4% from the measured density (root mean square) in 45 oxide glasses and dense films.", "g_per_cm3": 2.24}, "thermal_conductivity": {"method": "Calculated by the harmonic theory of Allen and Feldman, in r²SCAN+rVV10 without spin, by our plane-wave PAW DFT code. That relaxed the cell's atoms again at its volume, to 0.003 eV/Å, and found its force constants by perturbation theory, at 500 eV and Γ. They were interpolated to 4×4×4 wavevectors, with the long-ranged forces of the Born charges. A mode's diffusivity sums its couplings to the others by the heat flux, and we gave that sum's delta function a Gaussian's standard deviation of 1.7 meV, which is four spacings of the lower half of the modes. The modes have Bose–Einstein statistics, and the structure is frozen at every temperature. Anharmonicity, the long free paths of sound waves, any electrons' heat and a film's interfaces are left out.", "known_error": "It usually reads low, and it failed its check on films. For about 55 bulk oxide glasses at room temperature, it gave a median 0.8 of the measured value, and 0.65 to 1.1 for eight in ten. About a quarter of those were measured as diffusivities, which we multiplied by our own heat capacities. For 19 oxide and nitride films the median was 0.8 too, but that range was 0.5 to 1.6, and it predicted the changes between one laboratory's films no better than assuming none. In–Zn and In–Ga–Zn oxides read 0.45 to 0.75, and no oxide of Hf or Zr could be checked. Other temperatures are nearly unchecked, and the cold values can be much lower still, as Si₃N₄'s was at 100 K.", "at_300_k_w_per_m_k": 0.626, "along_x_y_and_z_at_300_k_w_per_m_k": [0.726, 0.485, 0.667], "by_temperature_w_per_m_k": {"100 K": 0.331, "150 K": 0.444, "200 K": 0.523, "250 K": 0.581, "300 K": 0.626, "400 K": 0.691, "500 K": 0.737, "600 K": 0.769}}, "dielectric_response": {"method": "Perturbation theory in r²SCAN+rVV10 by our DFT code, on a shifted 2×2×2 mesh, with the ions' part from the harmonic modes at Γ. One soft mode can dominate that part in a cell.", "known_error": "These weren't themselves checked against measurements. In 356 oxide cells both constants were a median 2% above those of a method in VASP, whose static constant erred by about 25% against measured oxides. That one was 1.6 to 1.8 times too high for five of nine films with much La or Zr, and only 0.4 to 0.6 of the four highest measured constants, those of Nb₂O₅, SrTa₂O₆, LaLuO₃ and a bismuth borate.", "electronic_dielectric_constant": 2.33, "static_dielectric_constant": 4.99, "mean_born_charges_e": {"Al": 2.73, "B": 2.16, "Ca": 2.33, "O": -1.61, "Si": 3.14}}, "run_times": ["r²SCAN+rVV10 relaxation, perturbation theory with a field and Allen–Feldman sums in our DFT code (97 atoms): 363 s on 16 vCPUs (AMD EPYC)."]}